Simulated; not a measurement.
{"step": "SiHBr* → SiH* + Br*", "face": "Mo(111)", "about": "Part of a network of reactions for the thermal atomic layer deposition of Mo on itself. The slab was cut from the crystal at rev-vdW-DF2's lattice (a = 3.149 Å), and is 9.7 Å thick, with its lowest 50% of atoms held. In rev-vdW-DF2 its surface energy is 8% above that of the lowest face that was tried, (110). In rev-vdW-DF2's tests of this slab with Cl, CO and an adatom, a finer k-mesh than the energies' moved an energy of adsorption by up to 0.03 eV (1.5%), a wider cell (where the site was the same) by 0.010 eV (0.6%), and more held layers by 0.06 eV (3.7%), where the percentages are of those energies' mean size.", "method": "Plane-wave PAW DFT in our DFT code. rev-vdW-DF2 made the structures and vibrations, from starts that learned potentials proposed, and r²SCAN+rVV10, optB88-vdW and RPBE are single points on those structures. optB88-vdW is close kin to rev-vdW-DF2, so their agreement shows little, and RPBE has no dispersion, so it binds large fragments too weakly. A star marks what is adsorbed. Each fragment is alone in its cell on a clean face, where a film that grows is crowded and rough. Energies are electronic, with no zero-point energy unless they say so. The slab is Mo84, with its lowest 42 atoms held, in a cell of 1.20 nm² by 25 Å, with a dipole correction. Its k-mesh is 2×2 shifted for structures and 3×3 shifted for energies, which are extrapolated from a Gaussian smearing of 0.2 eV. Each energy had a search for lower electronic states. rev-vdW-DF2's also tested for a magnet, and the other methods have spin only where it found one. Wavenumbers are with the slab held still, so by the reduced mass the stretch of a bond to one of its atoms is too low, by up to about half where that atom is much the lighter. Reactants and products are each at their lowest found, and apart, from runs that aren't among those timed here. Atoms count as bonded within 1.22 times the sum of their covalent radii plus 0.1 Å, and hollows of different stacking aren't told apart.", "search": "The learned potential PET-MAD began 18 scans and 40 guesses with the bonds half made, and refined the lowest, which it also tried at 24 other places. Another learned potential climbed from 32 copies of the lowest tops. DFT tried 1 of the lowest paths, and a lower one may exist. Moves between sites and conformers are taken to be faster than the step. One calculator jumped between all these structures, which is the likely cause of any warning on its trajectory's energy.", "known_errors": ["Against 15 barriers of small molecules on Ru, Rh, Ir and NiAl, derived from measurements (three are those of functionals that match molecular beams, one of them RPBE), the mean absolute error was 0.41 eV (46% of the mean size) in rev-vdW-DF2, 0.50 (55%) in r²SCAN+rVV10, 0.35 (39%) in optB88-vdW and 0.16 (18%) in RPBE. On average rev-vdW-DF2 put the 7 from the gas 0.56 eV (77%) too low, the 5 splittings on the surface 0.29 eV (31%) too low and the 3 recombinations 0.28 eV (22%) too high. In rev-vdW-DF2, 29 differences between them of over 0.2 eV (0.87 on average) were 58% off, and 86% had the right sign. So rev-vdW-DF2 missed our pass mark (0.2 eV and 25%, with differences under 50% off and 85% right in sign). RPBE met it. Trends between faces are barely tested. No measured case had a halogen, a precursor or a large ligand, or was on Mo or a silicide.", "A random 162 steps were searched again on PET-MAD alone, about three times as hard and from another seed. In rev-vdW-DF2 its top was over 0.1 eV lower (about 14% of a typical barrier) in 24, and that much higher in 11. Only 10 of the lower ones were converged saddles that lead to the products, and those were at most 0.5 eV lower.", "As a test of the program alone, VASP made r²SCAN+rVV10 single points on the same structures for 1099 steps of smaller fragments without spin. Its barriers differed from our DFT code's by a mean 0.004 eV (0.6% of their mean size), and by at most 0.03."], "outcome": "On the lowest proposed path DFT found no saddle, and its start relaxed straight to the products. The top is no stationary point: DFT relaxed it with its reacting coordinates held where PET-MAD's path was highest, and with springs on any other bond within the adsorbate that was about to part.", "rates": {"about": "By transition-state theory, at kT/h over the highest in free energy of the top and the two sides, with no tunnelling, diffusion or count of equivalent paths. Where two fragments meet, a constant is per site, and is to be multiplied by both coverages. The adsorbate's atoms vibrate harmonically on a rigid slab, with imaginary modes and those under 50 cm⁻¹ raised to that, which understates the entropy of what is loosely bound.", "°C": [200, 300, 400], "backward": {"rev-vdW-DF2_zero_point_change_to_the_top_eV": -0.01, "rev-vdW-DF2_prefactor_over_the_top_at_300_°C_per_s": "2.8e+12", "log10_rate_constant_per_s": {"rev-vdW-DF2": [-11.1, -7.0, -4.1], "r²SCAN+rVV10": [-15.2, -10.4, -7.0], "optB88-vdW": [-9.9, -6.0, -3.2], "RPBE": [-10.8, -6.8, -3.9], "range": [5.3, 4.4, 3.8], "range_without_RPBE": [5.3, 4.4, 3.8]}}}, "in_rev-vdW-DF2": {"apart": {"Br*": "Br to 3 Mo", "SiH*": "Si to 7 Mo; H to 1 Mo"}, "along_the_path": {"top": {"eV_against_the_top_on_the_structures_mesh": 0.0, "parting_Si1–Br3_Å": 2.51, "bonded": "Si to 2 Mo; H to 2 Mo; Br to 1 Mo"}, "after": {"eV_against_the_top_on_the_structures_mesh": -2.08, "parting_Si1–Br3_Å": 5.82, "bonded": "Si to 7 Mo; H to 3 Mo; Br to 1 Mo"}}, "at_the_top": {"bonds_to_the_slab_Å": {"Si1–Mo(s)": [2.6, 2.61], "H2–Mo(s)": [2.01, 2.03], "Br3–Mo(s)": [2.61]}, "own_bonds_Å": {"Si1–H2": 1.67, "Si1–Br3": 2.51}, "bader_charge_e": -0.67, "bader_charges_e": {"Si1": 0.46, "H2": -0.59, "Br3": -0.54}, "work_function_eV": {"clean": 4.27, "with_it": 4.51}, "d_band_centre_of_the_bonded_atoms_when_clean_eV": -0.12, "largest_move_of_a_slab_atom_Å": 0.12, "wavenumbers_cm-1": "9i 34 100 136 197 247 493 888 1384", "structure_Å": "Si1 0.00 0.00 1.81; H2 -0.91 1.18 1.07; Br3 1.44 1.89 2.62; Mo(s) -0.06 0.67 -0.71; Mo(s) 0.80 -1.76 0.06; Mo(s) -2.63 1.15 0.04; Mo(s) 1.64 2.61 0.12"}}, "notes": ["SiHBr* has no energy, as it relaxed to SiH* + Br*.", "Past the top further bonds part, to give Br* + H* + Si*, so the path doesn't end at the equation's products, and any backward rate follows only from detailed balance."], "run_times": ["a search for a fragment's poses with the learned potential PET-MAD (87 atoms): 325 s on 16 vCPUs (Intel Xeon).", "a search for a step's saddles with the learned potential PET-MAD (87 atoms): 574 s on 16 vCPUs (AMD EPYC).", "rev-vdW-DF2 search for a saddle and its ends in our DFT code, with the learned potential PET-MAD choosing the steps (87 atoms): 1,617 s on 16 vCPUs (AMD EPYC).", "rev-vdW-DF2 relaxation of a slab in our DFT code (84 atoms): 71 s on 16 vCPUs (Intel Xeon).", "rev-vdW-DF2 single point on a slab in our DFT code, with a search for lower electronic states, 3 runs (84 to 87 atoms): 55 to 929 s each on 16 vCPUs (AMD EPYC, Intel Xeon).", "r²SCAN+rVV10 single point on a slab in our DFT code, with a search for lower electronic states, 2 runs (84 to 87 atoms): 183 to 376 s each on 16 vCPUs (AMD EPYC, Intel Xeon).", "optB88-vdW single point on a slab in our DFT code, with a search for lower electronic states, 2 runs (84 to 87 atoms): 81 to 342 s each on 16 vCPUs (Intel Xeon).", "RPBE single point on a slab in our DFT code, with a search for lower electronic states, 2 runs (84 to 87 atoms): 76 to 168 s each on 16 vCPUs (AMD EPYC, Intel Xeon).", "searches for saddles and their ends with a learned potential, and not DFT (87 atoms): 40 s on one shared H100.", "rev-vdW-DF2 force constants of an adsorbate by finite differences in our DFT code (87 atoms): 454 s on 16 vCPUs (AMD EPYC)."]}